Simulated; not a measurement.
{"film": "amorphous In–Zn oxide (In:Zn = 1:2)", "defect": "one added H", "series": "Added H atoms in amorphous In–Zn oxide (In:Zn = 1:2), from site to site", "method": "Plane-wave PAW DFT in our DFT code, at the one k-point (¼, ¼, ¼) and at the film's own fixed lattice. r²SCAN found the structures, with the middle of a smooth cutoff at 330 eV in the searches and then at 540 eV. HSE06, DD-PBE0 and HISS are single points at those structures, at 510 eV. DD-PBE0 has 1/ε∞ = 0.249 of exact exchange, by the film's calculated ε∞, and HISS is a double range-separated hybrid. An even number of electrons was relaxed without spin, and then tested for a lower magnetic state in r²SCAN, but in the hybrids only at saddles with a narrow gap. \"HSE06, relaxed\" is no single point, but has each structure converged again in HSE06. At each charge DFT relaxed starting structures about the site, and for a full shell that stayed there a learned potential proposed more. The lowest form at the site was taken, which needn't be the lowest in the cell. Where hops were searched, it then settled, step by step, into any lower minimum that it reaches with its electrons kept, either over less than 0.2 eV or, if that minimum is no hop away, by a way no higher than its lowest hop. Values are for the settled form unless they say otherwise. H was searched throughout one sphere, of radius 3.5 Å about an O, so its forms lie at different places. At +1 it's a hydroxyl. At −1 it was searched as H⁻ on metal, and separately as a hydroxyl beside two electrons that metals trap within 4.2 Å of the H, and a level takes the lower of those in each method unless it says otherwise. That second search mostly began by drawing two metals together as the O between them made way. It had no learned potential, hops or settling, so how fast its form arises is unknown, and charge 0 wasn't started from it. A formation energy has the Fermi level at the conduction edge, counts O from ½O₂ and H from ½H₂ at rest, and has Kumagai and Oba's correction for a charge's images. A level (q/q′) is the Fermi level at which those charges tie. Levels are counted from the same method's conduction edge in the perfect cell, with its atoms at rest, so a negative one is in the gap and a positive one in the band. That edge is at Γ, from a 2×2×2 mesh. Electrons that spread over more than a quarter of the atoms are the band's, and give no value. Atoms' shares and charges, lengths and harmonic wavenumbers are r²SCAN's. A free energy adds the ideal gas and three modes for each atom that comes or goes, and no other change in the film's vibrations or edges. To see whether the glass itself had relaxed, each full shell's form was undone, with any missing O put back in the best of up to 25 holes. A form one hop away wasn't, and may include such a gain. It's the end of one of the lowest few hops, and others may end lower. In, Ga and Zn count as bonded to O within 2.65, 2.35 and 2.5 Å, and to H within 2.45, 2.2 and 2.25. A bond to O is broken or made if it passes that by 0.15 Å on both sides. Coordinates are in Å from the O, the vacant site, the H or the middle of two H.", "film's_making": "The film is modelled by 7 cubic, periodic and stoichiometric cells of 156 atoms, with no surface and no hydrogen of their own. A learned potential cooled each from a melt, at 10 K/ps from 1,900 to 700 K, at no pressure. 1 more of this film's cells was dropped for beginning to crystallise. r²SCAN relaxed the cells to zero pressure, though a cube keeps a shear stress of about 1 GPa, and aged them: it put a vacancy (neutral, and +2) or a proton at each O, or a hydride beside each metal atom, relaxed, undid that and relaxed again, and kept any form that was over 0.04 eV lower with no O–O or metal–metal bond. A wider search can still find lower ones. A sputtered or ALD film isn't made so, and its structure may differ.", "known_errors": "At 34 sites r²SCAN's search was repeated with twice the effort and another seed. Of their 60 forms, 49 kept their energy within 0.05 eV. Seven came out lower, by up to 0.4 eV (about 30% of r²SCAN's gap), and four higher, by up to 0.75. Forms in five compositions were relaxed again in cells eight times as large, in r²SCAN at the lower cutoff and with no new search. Some bare vacancies then gave their electrons to the band, and fell by 0.4 to 1.5 eV (30% of r²SCAN's gap or more), so the small cell can hold forms that a film wouldn't. They were all three neutral ones whose filled level lay within 0.3 eV of the conduction edge, three of 13 from there to 0.7, and seven of nine at +1 within 0.6, but none of 13 deeper forms. With electrons kept at the defect, 39 levels moved by 0.05 eV (root mean square; 4% of that gap), and 81 formation energies by 0.06, but 20 others, in which more than five atoms move over 0.5 Å, by 0.18 (15%). At the same structures, 16 r²SCAN levels differed in VASP by 0.04 eV, and 40 formation energies by 0.07 (root mean squares; 3 and 5% of the gap). From each method's conduction edge, 29 levels lay on average 0.57 eV higher in r²SCAN than in the RPA with G₀W₀'s edge, and 0.40 higher in HSE06 (19 and 14% of G₀W₀'s gap). DD-PBE0's and HISS's differed from the RPA's by 2 and 5% of it (root mean squares), though their gaps are 17% wider. Those tests were made before the hydroxyl was searched at −1. With about twice the starts its energy stayed within 0.05 eV at 17 of 24 sites, fell at six, by up to 0.3 eV (about 25% of r²SCAN's gap), and rose at one, by 0.4. A site then also starts from the whole cell's other minima, which lowered about one in eight, by a median of 0.3 eV and up to 1.2. Others may be missed by as much. In cells eight times as large, 20 forms with two electrons trapped beside one H were relaxed again too. Five of the nine whose filled level lay over r²SCAN's conduction edge or within 0.3 eV of it gave them to the band, but none of 11 deeper ones. With their electrons kept, their levels moved by 0.05 eV (root mean square; 3% of r²SCAN's gap). With the hydroxyl, 13 r²SCAN levels differed in VASP by 0.02 eV (2% of the gap), and 11 lay on average 0.57 eV over the RPA's, HSE06's 0.36 over, DD-PBE0's 0.04 under and HISS's 0.06 over (19, 12, 1 and 2% of G₀W₀'s gap). The correction for images puts its whole charge at the H, which by a model of two point charges lowers its level by about 0.02 eV.", "lab_check": "We found no measured thermodynamic level or formation energy of this defect in an amorphous film, so those and their trends with composition are unchecked. r²SCAN and HSE06 make H a shallow donor in crystalline ZnO, In₂O₃ and β-Ga₂O₃, as H or muonium is observed to be, while DD-PBE0 and HISS put its (+1/−1) level 0.3 eV under β-Ga₂O₃'s conduction edge. In dense amorphous InGaZnO₄ each method makes the lowest H⁺ stabler than the lowest H⁻ up to the conduction edge, in all eight cells, and in HSE06 no neutral atom was stable at any of 58 sites, as measured carriers and muons imply. A hydroxyl beside two trapped electrons, which was searched after that check, is stabler than the cell's lowest H⁺ at the edge in one of them in DD-PBE0 and HISS, and in none in r²SCAN or HSE06. With no bar set, H⁻'s filled level there (at the 50 or so sites where it stood out from the valence band) was on average 27% shallower in HSE06 than a measured state that grows with H but may be OH's, and 3 to 6% deeper in HISS and DD-PBE0. Five of hydrogen's harmonic wavenumbers in crystalline ZnO and In₂O₃ were 5.3% from measured ones in r²SCAN (root mean square, with the stretches' anharmonicity taken out), which just misses our bar of 5%. HSE06's gap of amorphous InGaZnO₄ is 21% under measured ones, and DD-PBE0's and HISS's are 8 to 9% over.", "cell": {"atoms": "In24 Zn48 O84", "side_Å": 12.46, "film's_density_g/cm³": 6.17}, "site": "cell 1, site 154, an O that was chosen at random, apart from its cell's others", "cell's_gap_eV": {"r²SCAN": 0.96, "HSE06": 2.05, "DD-PBE0": 2.73, "HISS": 2.94, "HSE06, relaxed": 2.13}, "calculated_static_permittivity_in_the_correction": 14.1, "charges": [{"charge": "+1", "starting_structures": "54, of which 11 went to another place or bonding", "hydrogen_is": "a hydroxyl", "hydrogen": [{"nearest_O_Å": 0.966, "next_O_Å": 2.45, "between_those_O_Å": 2.8, "nearest_O's_metals": "Zn at 2.07 Å (4 O), In at 2.16 Å (5 O), In at 2.20 Å (6 O)", "Bader_charge_e": 0.56}], "from_the_chosen_site_Å": 0.82, "film's_change": {"furthest_move": "Zn by 1.03 Å", "move_over_0.5_Å": "1 Zn", "bonds_broken": "2 Zn–O", "bonds_made": "1 Zn–O"}, "atoms_within_3.5_Å_xyz": "H 0.00 0.00 0.00; O 0.66 0.42 -0.57; O -2.02 1.22 -0.65; Zn -0.34 -2.46 0.34; Zn 2.17 -0.91 -1.03; In -0.49 1.42 -2.10; O 1.54 -2.04 0.39; In 1.93 1.62 0.78; Zn -2.74 -0.33 0.35; O 1.22 0.54 2.49; O -0.59 -1.67 2.23; O -2.04 -2.03 -0.39; Zn -0.99 0.29 2.79; Zn -1.61 2.81 0.54; O 0.44 3.14 0.93; In 1.53 -1.65 2.48; O -1.20 -0.26 -3.24; O 3.48 0.18 -0.10", "H's_wavenumbers_cm⁻¹": [3724, 781, 696], "formation_energy_eV": {"r²SCAN": -0.83, "HSE06": -0.68, "DD-PBE0": -0.38, "HISS": -0.35, "HSE06, relaxed": -0.65}, "of_which_the_images'_correction_in_r²SCAN_eV": 0.11}, {"charge": "0", "searched_without": "any start from the hydroxyl beside trapped electrons, which with one electron may be a form too, and the lowest", "starting_structures": "3, of which 2 gave electrons to the conduction band", "hydrogen_is": "H on metal", "hydrogen": [{"nearest_O_Å": 2.245, "its_metals": "Zn at 1.77 Å (4 O), Zn at 1.81 Å (5 O), Zn at 1.94 Å (4 O)", "Bader_charge_e": -0.2}], "from_the_chosen_site_Å": 2.23, "film's_change": {"furthest_move": "O by 0.15 Å"}, "formation_energy_eV": {"r²SCAN": 2.03, "HSE06": 2.38, "DD-PBE0": 2.38, "HISS": 2.55, "HSE06, relaxed": 2.33}}, {"charge": "−1", "searched_as": "H⁻ on metal", "starting_structures": "45, of which 7 went to another place or bonding and 10 gave electrons to the conduction band", "hydrogen_is": "H on metal", "hydrogen": [{"nearest_O_Å": 2.391, "its_metals": "Zn at 1.73 Å (4 O), Zn at 1.75 Å (5 O), Zn at 1.77 Å (4 O)", "Bader_charge_e": -0.43}], "from_the_chosen_site_Å": 2.24, "film's_change": {"furthest_move": "O by 0.28 Å"}, "atoms_within_3.5_Å_xyz": "H 0.00 0.00 0.00; Zn -1.59 -0.40 -0.58; Zn 0.14 0.10 1.74; Zn 0.79 -1.45 -0.64; O -1.02 1.18 -1.81; O 1.78 0.12 -1.62; O 0.52 -1.98 1.43; O -0.49 2.03 1.43; O -2.02 -0.72 1.39; O -0.87 -2.17 -1.39; Zn -0.56 2.65 -0.48; O 2.37 0.25 1.52; In 2.95 1.29 -0.27; O 1.59 2.90 -0.05; In 0.69 1.14 -3.05; O 2.61 -2.18 -0.58", "H's_wavenumbers_cm⁻¹": [1332, 1209, 1036], "highest_filled_Kohn–Sham_level_with_over_8%_on_H,_where_near_or_over_the_valence_edge_eV": {"r²SCAN": -0.09, "HSE06": -0.92, "DD-PBE0": -1.59, "HISS": -1.62, "HSE06, relaxed": -1.03}, "formation_energy_eV": {"r²SCAN": 1.91, "HSE06": 1.79, "DD-PBE0": 1.49, "HISS": 1.45, "HSE06, relaxed": 1.76}, "of_which_the_images'_correction_in_r²SCAN_eV": 0.11, "a_lower_form_one_hop_away": {"hop": "H moves among the metals", "barrier_in_r²SCAN_eV": 0.29, "formation_energy_eV": {"r²SCAN": 1.67, "HSE06": 1.68, "DD-PBE0": 1.37, "HISS": 1.4, "HSE06, relaxed": 1.66}}, "to_add_for_a_free_energy_eV": {"for its H, against 0.05 bar of H₂": {"100 °C": 0.34, "250 °C": 0.47}}}, {"charge": "−1", "searched_as": "a hydroxyl beside two trapped electrons", "starting_structures": "95, of which 66 gave electrons to the conduction band, 3 went to another place or bonding and 2 trapped their charge elsewhere in the film", "hydrogen_is": "a hydroxyl", "hydrogen": [{"nearest_O_Å": 0.986, "next_O_Å": 1.85, "between_those_O_Å": 2.78, "nearest_O's_metals": "Zn at 1.98 Å (4 O), Zn at 2.10 Å (5 O), Zn at 2.14 Å (5 O)", "Bader_charge_e": 0.61}], "trapped_electrons": {"of_the_highest_filled_level": "In with 4 O has 18% (and gains 0.64 e), Zn with 3 O has 13% (and gains 0.36 e)", "closest_of_those_metals": "In–Zn at 2.62 Å, against 3.11 in the perfect film"}, "from_the_chosen_site_Å": 3.38, "film's_change": {"furthest_move": "O by 1.28 Å", "move_over_0.5_Å": "3 O and 4 Zn", "bonds_broken": "2 Zn–O", "bonds_made": "5 Zn–O"}, "atoms_within_3.5_Å_xyz": "H 0.00 0.00 0.00; O 0.57 -0.65 0.48; O -1.54 0.95 -0.38; Zn -0.54 -0.87 2.10; Zn 2.06 -1.27 -0.92; Zn -0.22 2.59 -0.06; Zn -2.31 -0.90 -0.89; O 1.16 1.99 -1.39; Zn 2.19 -0.01 1.65; In -0.75 -2.90 -0.24; Zn 0.76 0.92 -2.89; O 3.20 0.07 -0.10; O 0.71 0.22 3.14; O 1.40 -0.93 -2.78; O -2.15 0.22 2.59; O -0.55 2.82 1.90; Zn -2.07 2.02 -1.94", "H's_wavenumbers_cm⁻¹": [3329, 993, 866], "trapped_electrons'_Kohn–Sham_level_eV": {"r²SCAN": 0.17, "HSE06": -0.34, "DD-PBE0": -0.97, "HISS": -0.77, "HSE06, relaxed": -0.48}, "formation_energy_eV": {"r²SCAN": 1.26, "HSE06": 1.05, "DD-PBE0": 0.76, "HISS": 0.91, "HSE06, relaxed": 1.0}, "of_which_the_images'_correction_in_r²SCAN_eV": 0.08, "relaxed_at_+1,_in_r²SCAN_at_the_lower_cutoff": {"over_the_form_given_at_+1_eV": 0.53, "film's_furthest_atom_from_its_first_place_Å": 0.56}}], "level_(+1/−1)_from_the_conduction_edge_eV": {"r²SCAN": 1.05, "HSE06": 0.86, "DD-PBE0": 0.57, "HISS": 0.63, "HSE06, relaxed": 0.82}, "that_level_with_each_form_at_−1_eV": {"searched as H⁻ on metal": {"r²SCAN": 1.37, "HSE06": 1.23, "DD-PBE0": 0.94, "HISS": 0.9, "HSE06, relaxed": 1.2}, "searched as a hydroxyl beside two trapped electrons": {"r²SCAN": 1.05, "HSE06": 0.86, "DD-PBE0": 0.57, "HISS": 0.63, "HSE06, relaxed": 0.82}}, "that_level_with_the_lower_forms_one_hop_away_eV": {"r²SCAN": 1.05, "HSE06": 0.86, "DD-PBE0": 0.57, "HISS": 0.63, "HSE06, relaxed": 0.82}, "stable_charge_at_the_conduction_edge,_before_any_hop": {"r²SCAN": "+1", "HSE06": "+1", "DD-PBE0": "+1", "HISS": "+1", "HSE06, relaxed": "+1"}, "those_methods_agree_on_it": true, "notes": ["In the first form at −1, in r²SCAN, the highest filled level lies over the conduction edge or within 0.3 eV of it, so in a larger cell the band may take its electrons.", "In the second form at −1, in r²SCAN, the highest filled level lies over the conduction edge or within 0.3 eV of it, so in a larger cell the band may take its electrons."], "note_on_the_runs": "A run of rough relaxations has up to four, with the time of all and the steps of the longest.", "run_times": ["rough r²SCAN relaxations of a search, in our DFT code, 31 runs (156 to 157 atoms): 27 to 377 s each on 8 vCPUs (AMD EPYC).", "relaxations with a learned potential, and not DFT, 2 runs (157 atoms): 4 to 6 s each on one shared H100.", "r²SCAN relaxation and single point, in our DFT code, 5 runs (156 to 157 atoms): 128 to 203 s each on 8 vCPUs (AMD EPYC).", "single points in HSE06, DD-PBE0, HISS, with the search for lower states, in our DFT code, 4 runs (156 to 157 atoms): 37 to 81 s each on one H200.", "HSE06 relaxation and single point, in our DFT code, 4 runs (156 to 157 atoms): 18 to 36 s each on one H200.", "r²SCAN force constants by finite differences, in our DFT code, 3 runs (157 atoms): 211 to 272 s each on 8 vCPUs (AMD EPYC).", "the molecule H₂ in each method, in our DFT code (2 atoms): 80 s on one H200.", "rough r²SCAN relaxations of a search, in our DFT code, 26 runs (156 to 157 atoms): 127 to 1,072 s each on 4 vCPUs (AMD EPYC, Intel Xeon).", "single points in HSE06, DD-PBE0, HISS, with the search for lower states, in our DFT code (157 atoms): 1,166 s on 16 vCPUs (Intel Xeon).", "HSE06 relaxation and single point, in our DFT code (157 atoms): 428 s on 16 vCPUs (AMD EPYC).", "rough r²SCAN relaxations of a search, in our DFT code (156 atoms): 11 s on one H200.", "r²SCAN relaxation and single point, in our DFT code (156 atoms): 20 s on one H200.", "single points in r²SCAN, HSE06, DD-PBE0, HISS, with the search for lower states, in our DFT code (156 atoms): 101 s on one H200.", "single points in HSE06, with the search for lower states, in our DFT code (156 atoms): 31 s on one H200."]}